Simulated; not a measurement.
{"formula": "C7H7CoNO6", "space_group": "C2/c", "property": "magnetic ground state among collinear orders", "method": {"name": "r²SCAN+rVV10", "program": "dft", "known_error": "On insulators without a U in our tests, it told rightly whether a magnet has a net moment or is an antiferromagnet in 124 of 135, missed measured ordered moments by 0.4 μB on average, and gave an order to 9 of 22 that really have none. Its competing phases and elements may have used one too. Put on one zero, their energies agreed within 0.13 meV per atom in nine of ten, but about one magnetic run in fifty ended in another state."}, "notes": ["The moments are spins alone, and a site's is that within a sphere whose radius is about 0.4 of its atom's shortest bond.", "A label such as O2 counts that element's sites, in the structure's order.", "Without a U, the gap in r²SCAN+rVV10 of a compound with moments on an open d shell can be several times too narrow."], "caution": "Some of these results are doubtful; see the notes after them.", "structure": {"cell": {"a": 9.773, "b": 11.949, "c": 7.216, "beta": 105.64}, "sites": [["N", "4e", 0, 0.1544, 0.25], ["H", "4e", 0, 0.8301, 0.25], ["H", "8f", 0.0656, 0.3966, 0.6109], ["H", "8f", 0.1132, 0.2718, 0.5975], ["H", "8f", 0.2029, 0.1454, 0.2187], ["Co", "4e", 0, 0.3354, 0.25], ["C", "4e", 0, 0.9208, 0.25], ["C", "8f", 0.1141, 0.0966, 0.2357], ["C", "8f", 0.1201, 0.0198, 0.7401], ["C", "8f", 0.2459, 0.4224, 0.2643], ["O", "8f", 0.0358, 0.3252, 0.5451], ["O", "8f", 0.1306, 0.4764, 0.2215], ["O", "8f", 0.253, 0.1796, 0.6908]], "relaxed_in": "r²SCAN+rVV10", "starting_structure": "a measured one from the Crystallography Open Database"}, "values": {"magnetic_order": "antiferromagnetic", "kind_of_order_is_decided_in_this_method": true, "net_moment_μB_per_formula_unit": 0.0, "site_moments_μB": {"Co": [2.59, -2.59], "O2": [0.03, -0.03]}, "list_of_orders": [{"order": "the ground state's order (spins opposed in all of the Co–Co pairs at 5.34 Å and all at 5.62 Å)", "energy_meV_per_magnetic_atom": -0.5}, {"order": "spins opposed in half of the Co–Co pairs at 5.34 Å and all at 5.62 Å", "energy_meV_per_magnetic_atom": -0.4}, {"order": "spins opposed in all of the Co–Co pairs at 5.34 Å and half at 5.62 Å", "energy_meV_per_magnetic_atom": -0.3}, {"order": "spins opposed in half of the Co–Co pairs at 5.34 Å and half at 5.62 Å", "energy_meV_per_magnetic_atom": -0.3}, {"order": "parallel spins", "energy_meV_per_magnetic_atom": 0}]}, "ground_state": {"method": "r²SCAN+rVV10", "program": "dft", "energy_above_hull_meV_per_atom": 146}, "notes_on_the_results": {"notes": ["By their coarse meshes of k-points, the list's energies can be several meV off.", "The lowest orders that were compared lie within 1 meV per magnetic atom of each other, so in this method the crystal would order only below about 10 K, if at all, unless other pairs of spins couple more strongly.", "Spins are opposed in all of the Co–Co pairs at 5.34 Å and in all at 5.62 Å. The spins form alternating (001) layers, 3.5 Å apart.", "This is the lowest state found from ten collinear starts. The list's distances and energies, per Co, are from rougher runs with fewer k-points, on the structure relaxed from parallel spins. With the full k-points, and relaxed only where that promised a gain, this state lies 0.5 meV per Co below parallel spins. Relaxing this order promised next to no gain, so its structure is the one to which the parallel start relaxed. The list leaves out further states, from −0.2 up."]}}